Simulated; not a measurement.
{"formula": "Cu2HgSiSe3S", "space_group": "Cm", "property": "elastic stiffness", "method": {"name": "r²SCAN, from the stresses under strains of about 1% with the atoms relaxed, at 0 K", "program": "dft", "known_error": "In our tests of r²SCAN on semiconductors and insulators without moments, the bulk modulus was typically 6% from the measured one (167 crystals), and the shear modulus 4%, mostly too high (57)."}, "notes": ["The constants are the independent ones, in Voigt's notation, with x along a and y in the plane of a and b.", "The first three moduli are a polycrystal's, as Hill's means of Reuss's and Voigt's bounds, and they give the sound speeds and the Debye temperature. The hydrostatic bulk modulus is a single crystal's, in the limit of zero pressure. The minimum conductivity is Cahill's estimate of what vibrations alone would carry in the same solid fully disordered, at high temperature, and isn't the crystal's.", "An elastically stable crystal can still have unstable vibrations.", "The values leave out spin–orbit coupling.", "The remaining notes are on the crystal's structure and ground state.", "The ground state's two gaps alone don't show whether spin–orbit coupling has inverted the bands.", "r²SCAN puts Cu's and Ag's filled d levels too high, so such a compound's gap is typically 0.6 to 1.1 eV too narrow, and can close."], "values": {"bulk_modulus_GPa": 69.0, "shear_modulus_GPa": 26.5, "young_modulus_GPa": 70.5, "poisson_ratio": 0.33, "elastically_stable": true, "elastic_constants_GPa": {"C11": 109, "C12": 36.9, "C13": 58.3, "C22": 121, "C23": 57.6, "C33": 86.2, "C44": 35.3, "C55": 35.9, "C66": 17.3, "C15": -0.4, "C25": -0.5, "C35": -1.6, "C46": -0.7}, "density_g_per_cm3": 5.99, "hydrostatic_bulk_modulus_GPa": 68.9, "bulk_modulus_bounds_GPa": [68.9, 69.2], "shear_modulus_bounds_GPa": [24.4, 28.6], "universal_anisotropy_index": 0.87, "bulk_over_shear_modulus": 2.6, "young_moduli_along_x_y_z_GPa": [69.9, 82.6, 41.9], "linear_compressibilities_along_x_y_z_per_TPa": [4.74, 4.13, 5.64], "longitudinal_sound_speed_km_per_s": 4.18, "transverse_sound_speed_km_per_s": 2.1, "mean_sound_speed_km_per_s": 2.36, "debye_temperature_K": 252, "minimum_lattice_thermal_conductivity_W_per_m_K": 0.6}, "structure": {"cell": {"a": 8.026, "b": 8.051, "c": 6.669, "beta": 126.51}, "sites": [["Cu", "4b", 0, 0.2351, 0], ["Hg", "2a", 0.501, 0, 0.4883], ["Si", "2a", 1.0006, 0, 0.4774], ["Se", "2a", 0.6435, 0, 0.2122], ["Se", "4b", 0.1289, 0.2204, 0.7511], ["S", "2a", 0.0912, 0, 0.2314]], "relaxed_in": "r²SCAN", "starting_structure": "a calculated one from the Open Quantum Materials Database"}, "ground_state": {"method": "r²SCAN", "program": "dft", "energy_above_hull_meV_per_atom": 11, "magnetic_order": "none"}, "run_times": {"this_property": ["r²SCAN relaxation in a fixed cell for the elastic constants, 9 runs (8 atoms, 1,440 k-points): from 2.4 min (4 steps) to 6.3 min (7 steps) on 16 vCPUs (AMD EPYC), summing to 36 min.", "r²SCAN single point for the elastic constants (8 atoms, 1,440 k-points): 30 s on 16 vCPUs (AMD EPYC).", "Together these used 9.7 vCPU-hours."]}}